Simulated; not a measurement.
{"formula": "Sr2Ca3Pd4", "space_group": "P2_1/c", "property": "relaxed structure and formation energy", "method": {"name": "r²SCAN", "program": "dft", "known_error": "On alloys and other crystals with few anions or none in our tests, it missed measured formation enthalpies by 0.05 eV per atom and volumes by 1.5% on average. Its competing phases and elements may have used any of our builds. Put on one zero, their energies agreed within 0.13 meV per atom in nine of ten, but about one magnetic run in fifty ended in another state."}, "notes": ["A learned potential took the relaxation's first steps, and DFT finished it. No distortion of lower symmetry was looked for, except any that an order of spins or orbitals brings, so the crystal may be unstable against one.", "The hull is built from a list of measured and predicted phases of these elements, in the same method. Most of those were relaxed by a learned potential and then loosely by DFT, which in a few left the potential's cell as it was.", "In our tests the cohesive energies of 22 transition metals missed by 0.4 eV per atom on average, and a compound carries its elements' errors in proportion.", "The states at the Fermi level are averaged over about 0.1 eV.", "A label such as Ca1 counts that element's sites, in the structure's order.", "The formation energy is relative to fcc Sr (ferromagnetic in r²SCAN, unlike the real metal; the moments lower that metal by about 8 meV per Sr atom), fcc Ca and fcc Pd (ferromagnetic in r²SCAN, unlike the real metal; the moments lower that metal by about 10 meV per Pd atom).", "Our list of phases has no other structure of this formula, so none was compared."], "structure": {"cell": {"a": 7.96, "b": 7.965, "c": 7.759, "beta": 108.65}, "sites": [["Sr", "4e", 0.306, 0.1765, 0.4282], ["Ca", "2a", 0, 0, 0], ["Ca", "4e", 0.2558, 0.6718, 0.2493], ["Pd", "4e", 0.0017, 0.1239, 0.6227], ["Pd", "4e", 0.4161, 0.5353, 0.6276]], "relaxed_in": "r²SCAN", "before_relaxation": {"source": "a calculated one from the Alexandria database", "space_group": "P2_1/c", "cell": {"a": 7.998, "b": 8.011, "c": 7.812, "beta": 108.81}, "sites": [["Sr", "4e", 0.3067, 0.1761, 0.4297], ["Ca", "2a", 0, 0, 0], ["Ca", "4e", 0.2558, 0.6703, 0.2496], ["Pd", "4e", 0.002, 0.125, 0.6248], ["Pd", "4e", 0.4151, 0.5362, 0.6293]]}}, "values": {"formation_energy_eV_per_atom": -0.632, "energy_above_hull_meV_per_atom": 0, "cohesive_energy_eV_per_atom": 3.55, "band_gap_eV": 0.0, "states_at_fermi_level_per_eV_per_atom": 0.37, "unenhanced_sommerfeld_coefficient_mJ_per_K2_per_mol_of_atoms": 0.87, "density_g_per_cm3": 5.14, "volume_Å3_per_atom": 25.89, "magnetic_order": "none", "dimensions_of_bonding": 3, "is_polar": false, "nearest_neighbours_Å": {"Pd–Pd": 2.74, "Ca–Pd": 2.96, "Sr–Pd": 3.22}, "neighbours": {"Sr": "7 Pd at 3.22 to 3.63 Å, 4 Ca (2 at 3.71, 1 at 3.78 and 1 at 3.83 Å) and 3 Sr (2 at 4.05 and 1 at 4.06 Å)", "Ca1": "6 Pd (2 at 3.09, 2 at 3.14 and 2 at 3.15 Å), 4 Ca (2 at 3.49 and 2 at 3.51 Å) and 4 Sr at 3.71 Å", "Ca2": "6 Pd at 2.96 to 3.05 Å, 2 Ca at 3.49 and 3.51 Å and 2 Sr at 3.78 and 3.83 Å", "Pd1": "1 Pd at 2.74 Å, 5 Ca at 2.98 to 3.14 Å and 3 Sr (1 at 3.22, 1 at 3.26 and 1 at 3.36 Å)", "Pd2": "1 Pd at 2.78 Å, 4 Ca at 2.96 to 3.15 Å and 4 Sr at 3.22 to 3.63 Å"}, "lowest_mixture_of_other_formulas": [{"formula": "Ca3Pd2", "space_group": "R-3", "share_of_atoms": 0.556, "formation_energy_eV_per_atom": -0.621, "structure_is_from": "the Materials Project"}, {"formula": "SrPd", "space_group": "Cmcm", "share_of_atoms": 0.444, "formation_energy_eV_per_atom": -0.606, "structure_is_from": "the Materials Project"}], "energy_above_that_mixture_meV_per_atom": -17}, "notes_on_the_results": {"notes": ["The relaxed crystal is itself among the listed phases, one from Alexandria.", "No lower state came from starting with parallel spins."]}, "run_times": {"relaxation_and_ground_state": ["The learned potential PET-MAD, first guess at the structure, which DFT may not use (18 atoms): 13 s on 4 vCPUs (Intel Xeon).", "r²SCAN single point (18 atoms, 3×3×3 k-mesh, spin-polarised): 42 s on 4 vCPUs (Intel Xeon).", "r²SCAN single point, 4 runs (18 atoms): from 18 s (72 k-points, light settings) to 32 s (192 k-points) on 16 vCPUs (Intel Xeon), summing to 98 s.", "r²SCAN relaxation (18 atoms, 90 k-points, 4 steps): 26 s on 16 vCPUs (Intel Xeon).", "r²SCAN single point with band energies (18 atoms, 96 k-points, bands at 180 k-points): 50 s on 16 vCPUs (Intel Xeon).", "Together these used 50 vCPU-minutes."]}}